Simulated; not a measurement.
{"formula": "HfNiRhPt", "space_group": "Pmmm", "property": "plasma frequency and Fermi velocity", "method": {"name": "r²SCAN", "program": "The DFT code and BoltzTraP2 26.3.1", "known_error": "In our tests on 28 metals, its plasma frequencies missed the measured ones by 13% in the median and were mostly too high, most of all in the magnets Fe and FeSn, at 1.7 and 2.6 times the measured."}, "notes": ["BoltzTraP2 interpolated the bands from 546 irreducible k-points. The sums over the Fermi surface are at 300 K, without spin–orbit coupling. The plasma frequency is Drude's, unscreened. All electrons are taken to have one mean free path λ, which isn't calculated. Correlations that make electrons heavier are left out.", "These are the figures of the magnetic order that is given, and can change much with that order.", "The remaining notes are on the crystal's structure and ground state.", "r²SCAN can give a metal moments that are too large, or that the real one lacks, and can choose the wrong order."], "structure": {"cell": {"a": 3.793, "b": 3.856, "c": 4.007}, "sites": [["Hf", "1a", 0, 0, 0], ["Ni", "1g", 0, 0.5, 0.5], ["Rh", "1f", 0.5, 0.5, 0], ["Pt", "1d", 0.5, 0, 0.5]], "relaxed_in": "r²SCAN", "starting_structure": "a calculated one from the Alexandria database"}, "values": {"plasma_frequency_eV": 4.19, "rms_fermi_velocity_1e5_m_per_s": 4.92, "resistivity_times_mean_free_path_1e-16_ohm_m2": 15.6, "lowest_plasma_frequency_eV": 3.71, "highest_plasma_frequency_eV": 4.5, "resistivity_times_mean_free_path_along_best_axis_1e-16_ohm_m2": 13.5, "resistivity_times_mean_free_path_along_worst_axis_1e-16_ohm_m2": 19.6, "spin_polarisation_of_current_percent": -17}, "ground_state": {"method": "r²SCAN", "program": "dft", "energy_above_hull_meV_per_atom": 0, "magnetic_order": "ferromagnetic"}, "notes_on_the_results": {"notes": ["The plasma frequency is 4.50 eV along c, 4.33 along b and 3.71 along a, with a root mean square of 4.19.", "The resistivity times λ is 13.5 × 10⁻¹⁶ Ω m² along c, 14.9 along b and 19.6 along a, with a harmonic mean of 15.6.", "The mean plasma frequency is 2.70 eV for the majority spin and 3.21 eV for the minority spin, which add in squares. In these sums the two spins have 0.07 and 0.33 states per eV and atom, with root-mean-square velocities of 7.48 and 4.16 × 10⁵ m/s. With one relaxation time, the current's spin polarisation is 17%, in favour of the minority spin."]}, "run_times": {"this_property": ["r²SCAN single point with band energies, 3 runs (4 atoms, 3,456 k-points, spin-polarised): from 20 s (bands at 546 k-points) to 23 s (bands at 220 k-points) on 16 vCPUs (AMD EPYC), summing to 65 s.", "BoltzTraP2, band interpolation and Boltzmann transport, 2 runs (4 atoms, 9 bands): 15 s (220 irreducible k-points) and 17 s (546 irreducible k-points) on 4 vCPUs (AMD EPYC).", "Together these used 19 vCPU-minutes."]}}